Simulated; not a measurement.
{"formula": "V2CSb", "space_group": "P6_3/mmc", "property": "relaxed structure and formation energy", "method": {"name": "r²SCAN", "program": "dft", "known_error": "On magnetic metals in our tests, it missed measured formation enthalpies by 0.08 eV per atom and volumes by 2% on average. Its competing phases and elements may have used any of our builds. Put on one zero, their energies agreed within 0.13 meV per atom in nine of ten, but about one magnetic run in fifty ended in another state."}, "notes": ["A learned potential took the relaxation's first steps, and DFT finished it. No distortion of lower symmetry was looked for, except any that an order of spins or orbitals brings, so the crystal may be unstable against one.", "The values with spin–orbit coupling rest on a further run, with no atom moved and the spins started along c. All the others leave it out.", "The hull is built from a list of measured and predicted phases of these elements, in the same method. Most of those were relaxed by a learned potential and then loosely by DFT, which in a few left the potential's cell as it was.", "In our tests the cohesive energies of 22 transition metals missed by 0.4 eV per atom on average, and a compound carries its elements' errors in proportion.", "The states at the Fermi level are averaged over about 0.1 eV.", "Our list of phases has no other structure of this formula, so none was compared.", "r²SCAN can give a metal moments that are too large, or that the real one lacks, and can choose the wrong order."], "structure": {"cell": {"a": 3.166, "c": 12.564}, "sites": [["V", "4f", "1/3", "2/3", 0.5775], ["C", "2a", 0, 0, 0], ["Sb", "2c", "1/3", "2/3", 0.25]], "relaxed_in": "r²SCAN", "before_relaxation": {"source": "a calculated one from the Open Quantum Materials Database", "space_group": "P6_3/mmc", "cell": {"a": 3.176, "c": 12.517}, "sites": [["V", "4f", "1/3", "2/3", 0.5766], ["C", "2a", 0, 0, 0], ["Sb", "2c", "1/3", "2/3", 0.25]]}}, "values": {"formation_energy_eV_per_atom": -0.354, "energy_above_hull_meV_per_atom": 124, "cohesive_energy_eV_per_atom": 5.23, "band_gap_eV": 0.0, "states_at_fermi_level_per_eV_per_atom": 0.43, "unenhanced_sommerfeld_coefficient_mJ_per_K2_per_mol_of_atoms": 1.02, "density_g_per_cm3": 7.18, "volume_Å3_per_atom": 13.63, "magnetic_order": "antiferromagnetic", "kind_of_order_is_decided_in_this_method": true, "net_moment_μB_per_formula_unit": 0.0, "formation_energy_with_spin_orbit_eV_per_atom": -0.353, "band_gap_with_spin_orbit_eV": 0.0, "states_at_fermi_level_with_spin_orbit_per_eV_per_atom": 0.44, "dimensions_of_bonding": 3, "is_polar": false, "nearest_neighbours_Å": {"V–C": 2.07, "V–Sb": 2.83}, "neighbours": {"V": "3 C at 2.07 Å, 9 V (3 at 2.67 and 6 at 3.17 Å) and 3 Sb at 2.83 Å", "C": "6 V at 2.07 Å [CV₆ octahedron, angles 80 to 100°]", "Sb": "6 V at 2.83 Å and 6 Sb at 3.17 Å"}, "lowest_mixture_of_other_formulas": [{"formula": "V6C5", "space_group": "P3_112", "share_of_atoms": 0.55, "formation_energy_eV_per_atom": -0.662, "structure_is_from": "the Materials Project"}, {"formula": "V3Sb4", "space_group": "C2/m", "share_of_atoms": 0.35, "formation_energy_eV_per_atom": -0.247, "structure_is_from": "Alexandria"}, {"formula": "VSb", "space_group": "Cmcm", "share_of_atoms": 0.1, "formation_energy_eV_per_atom": -0.275, "structure_is_from": "the Materials Project"}], "energy_above_that_mixture_meV_per_atom": 124}, "notes_on_the_results": {"notes": ["Through its 3 C, V shares edges with 3 V, and corners with 9 V (V–C–V 100 to 180°). That count leaves out Sb.", "The formation energy is relative to bcc V, graphite and rhombohedral Sb.", "The relaxed crystal is itself among the listed phases, one built by analogy with a form of V₂CAs."]}, "run_times": {"relaxation_and_ground_state": ["The learned potential PET-OMat, first guess at the structure, which DFT may not use (8 atoms): 8 s on 4 vCPUs (AMD EPYC).", "r²SCAN single point, 10 runs (8 atoms): from 9 s (98 k-points, spin-polarised) to 42 s (1,024 k-points, spin-polarised) on 4 vCPUs (Intel Xeon), summing to 4.2 min.", "r²SCAN single point, 4 runs (16 atoms, 392 k-points, spin-polarised, light settings): 17 to 25 s each on 16 vCPUs (Intel Xeon), summing to 82 s.", "r²SCAN relaxation, 2 runs (8 atoms, 432 k-points, spin-polarised): 12 s (6 steps) and 12 s (5 steps) on 16 vCPUs (Intel Xeon).", "r²SCAN single point with band energies (8 atoms, 1,024 k-points, bands at 204 k-points, spin-polarised): 23 s on 16 vCPUs (Intel Xeon).", "r²SCAN single point with density of states (8 atoms, 243 k-points, 1,944-point k-mesh for the density of states, spin-polarised): 16 s on 16 vCPUs (Intel Xeon).", "r²SCAN+SOC single point with density of states (8 atoms, 243 k-points, 1,944-point k-mesh for the density of states): 53 s on 16 vCPUs (Intel Xeon).", "Together these used 70 vCPU-minutes."]}}